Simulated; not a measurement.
{"material": "amorphous SiO₂/largely crystalline HfO₂ with an oxide layer of 50% Ge and 50% Ra", "family": "dipole layers between amorphous silica and largely crystalline hafnia", "design": {"dopant": "Ra", "codopant": "Ge", "share": 50}, "added_cations_1e14_per_cm2": {"Ge": 3.63, "Ra": 3.63}, "method": "Learned potentials made this structure. NEP89 quenched the two films, and PET-MAD relaxed them, and then, with every mass set to 25 u, melted the middle of the stack at 5000 K, held it at 3200 K for 4.5 ps, cooled it to 1400 K in 9 ps and then to 100 K, and relaxed it. r²SCAN at 500 eV (PAW, Γ point, dipole correction) then relaxed it for up to 12 steps, towards 0.12 eV/Å. Atoms tagged 0 stayed where the potentials put them, and those tagged 2 moved as one body. The undoped stacks' and crystalline oxides' values were calculated beforehand in the DFT code, with the same PAW files. A threshold shift is the vacuum step of a blank, which is the same stack with a layer of HfO₂, less this stack's.", "check_against_measurements": "This method missed its check: for six elements, differences between mean shifts were 0.32 V off, where 0.25 was allowed and predicting no change gives 0.44. That supports a large change's direction, and not its size. The other quantities are unchecked. No measured shift was compared for Ge. No measured shift was compared for Ra.", "limits": "There is no silicon channel, gate metal or fixed charge, and the layer was put at the interface by hand. The potentials have no explicit long-range electrostatics. PET-MAD's energies favour large dipoles more than r²SCAN's do, so it probably exaggerates differences between layers. The slab's free faces can set its gap. The melt's height is fixed by an assumed volume for each oxide, which the added thickness mostly repeats.", "note": "This is one small glass. Its step scatters from glass to glass by 0.6 to 1.2 V, depending on the layer, so only the mean of many is a prediction. A state's shares are as the DFT code divides it among the atoms, and another division would give other shares.", "zero_of_the_shifts": "The blank only adds HfO₂ to HfO₂, which should shift nothing, yet its vacuum step lies 0.26 ± 0.05 V from that of the stack with no layer, for an unknown cause. So the zero of these shifts is unsure by about that much, and those from the blank were mostly more negative than the measured ones.", "threshold_shift_of_all_cells_V": {"mean": -0.895, "standard_error": 0.082, "cells": 118, "mean_from_the_stack_with_no_layer": -0.644}, "r2SCAN": {"vacuum_step_hafnia_less_silica_eV": -0.112, "slab_gap_eV": 3.336, "highest_filled_state_shares": {"Si": 0.0, "O": 0.93, "Hf": 0.06, "Ra": 0.01, "Ge": 0.0}, "lowest_empty_state_shares": {"Si": 0.07, "O": 0.61, "Hf": 0.03, "Ra": 0.08, "Ge": 0.21}, "threshold_shift_V": -1.135, "largest_force_left_eV_per_angstrom": 0.868, "dopants": {"Ge": {"effective_coordination_number": 3.95, "oxygen_bond_angstrom": 1.753, "share_of_its_oxygens_on_Si": 0.53, "share_of_its_oxygens_on_Hf": 0.33}, "Ra": {"effective_coordination_number": 6.95, "oxygen_bond_angstrom": 2.854, "share_of_its_oxygens_on_Si": 0.37, "share_of_its_oxygens_on_Hf": 0.63}}, "Si_O_Si_bridges": 40, "oxygens_on_one_Si": 15, "O_O_bonds": 0}, "structure_from_the_learned_potentials": {"cell_angstrom": [10.5, 10.5, 29.0], "elements": "Si O O O O O O Si O Si O O Si O Si Si O O O O O O O Si O Si Si Si O Si O O Si O Si O O O Si Si O O O O O O Si Si O O O O O O Si Si O O O O O Si Si O O O O Si O Si O Si Hf O O Hf O O Hf Hf Hf O O Hf O O Hf O O O O O O Hf Hf O O Hf O O O O O O O O Hf O O Hf O O Hf Hf O O Hf O O O O O O Hf O Hf O O O Hf O O O Hf Hf Hf Hf O O O O O Hf Hf O O Ra O Ra O O Ge O O O Ra Ra Ge Ge O O O Ge O", "tags": "11101010101011101001100101010110001111101001011000011100110100110100000121111222111222112121221211121112111222122122121122212111121221212121222211111111111111111111", "positions_angstrom": [[5.768, 5.347, 11.156], [0.935, 0.86, 11.743], [4.913, 7.196, 15.687], [4.388, 4.452, 5.902], [7.935, 2.938, 9.143], [7.135, 4.186, 5.835], [2.284, 3.065, 11.749], [8.097, 5.47, 6.211], [1.365, 5.299, 17.866], [2.338, 1.19, 5.647], [6.159, 1.238, 9.667], [5.652, 2.505, 7.28], [5.576, 7.992, 9.454], [5.458, 6.793, 10.539], [7.272, 5.386, 13.856], [0.326, 8.301, 8.272], [8.553, 0.38, 10.173], [5.387, 7.601, 7.88], [7.51, 8.94, 6.813], [4.492, 0.926, 11.776], [3.704, 4.156, 13.775], [2.685, 3.723, 7.614], [7.8, 0.941, 7.404], [0.964, 2.356, 11.122], [9.202, 10.196, 5.258], [3.601, 3.334, 15.141], [0.176, 9.542, 5.589], [7.657, 1.734, 10.274], [9.549, 5.746, 5.51], [3.127, 4.334, 12.261], [8.62, 8.793, 11.858], [5.148, 8.707, 5.618], [6.307, 1.23, 8.051], [0.181, 9.492, 7.203], [2.687, 9.127, 10.14], [10.474, 6.743, 13.391], [9.578, 8.5, 9.328], [4.246, 8.76, 9.96], [7.447, 4.503, 8.842], [5.132, 10.328, 5.874], [7.944, 2.228, 18.418], [1.743, 5.409, 5.674], [5.978, 4.854, 8.116], [7.521, 2.278, 11.773], [0.517, 6.892, 7.481], [3.699, 2.296, 9.261], [1.428, 6.224, 13.833], [0.481, 6.482, 5.907], [0.49, 7.967, 5.122], [2.345, 2.781, 5.189], [3.814, 0.568, 5.329], [6.954, 8.787, 9.759], [1.702, 8.393, 9.131], [10.11, 3.082, 11.608], [2.765, 4.144, 6.044], [6.256, 7.944, 6.549], [7.131, 4.927, 10.382], [2.126, 5.59, 12.464], [8.501, 5.274, 7.786], [3.978, 4.156, 16.481], [6.557, 0.323, 5.212], [7.849, 10.387, 6.142], [3.984, 1.157, 10.354], [2.223, 8.892, 11.698], [1.267, 0.123, 5.017], [1.08, 2.42, 9.487], [5.297, 0.058, 7.5], [2.272, 2.344, 8.36], [1.971, 1.234, 7.23], [5.749, 4.013, 6.726], [7.004, 6.656, 5.931], [8.459, 9.215, 10.309], [10.102, 2.254, 23.548], [2.218, 2.253, 18.369], [2.152, 4.118, 20.245], [0.814, 9.36, 19.79], [1.825, 9.845, 18.095], [3.704, 4.003, 23.974], [2.262, 7.502, 22.453], [4.852, 5.751, 23.541], [6.135, 5.659, 19.72], [10.074, 3.243, 17.011], [7.038, 7.446, 20.357], [10.1, 5.753, 23.556], [6.102, 5.752, 21.956], [6.144, 0.501, 23.922], [0.844, 2.179, 19.872], [6.601, 4.316, 18.043], [8.952, 7.505, 23.983], [2.288, 2.316, 15.323], [8.956, 0.51, 23.982], [7.716, 9.332, 18.056], [8.953, 4.002, 23.978], [4.851, 9.249, 23.546], [3.446, 0.451, 18.572], [0.852, 9.247, 21.971], [2.271, 0.482, 20.346], [6.418, 2.426, 19.752], [6.797, 6.784, 17.898], [0.895, 4.005, 23.921], [6.605, 4.715, 15.179], [4.703, 9.507, 19.058], [7.496, 4.142, 20.321], [3.38, 9.25, 22.159], [3.804, 10.466, 16.533], [8.991, 1.797, 14.194], [9.23, 8.16, 13.739], [8.631, 2.255, 22.159], [0.896, 0.503, 23.921], [7.517, 7.504, 22.449], [10.265, 8.38, 18.449], [3.704, 7.502, 23.973], [10.103, 9.253, 23.558], [0.642, 5.694, 19.831], [8.63, 9.256, 22.172], [3.376, 5.752, 22.157], [8.688, 7.586, 17.557], [0.858, 2.252, 21.965], [10.248, 0.589, 19.539], [7.053, 0.568, 20.353], [0.85, 5.756, 21.969], [3.382, 2.251, 22.164], [6.145, 4.008, 23.921], [8.69, 4.134, 18.408], [3.704, 0.5, 23.977], [3.56, 3.867, 18.732], [10.147, 3.762, 19.794], [4.798, 2.034, 18.544], [2.853, 10.317, 13.886], [7.518, 0.505, 22.454], [1.688, 7.449, 20.222], [8.629, 5.755, 22.168], [6.144, 7.498, 23.917], [5.613, 5.716, 16.668], [7.515, 4.005, 22.449], [6.556, 9.273, 19.635], [4.851, 2.252, 23.553], [8.474, 4.442, 13.35], [6.105, 2.258, 21.971], [4.931, 3.97, 20.158], [0.894, 7.504, 23.931], [6.105, 9.248, 21.964], [2.266, 4.001, 22.448], [2.267, 0.501, 22.45], [6.088, 5.471, 12.723], [0.193, 9.643, 13.833], [10.212, 0.339, 16.625], [9.181, 8.436, 15.766], [2.701, 7.639, 16.973], [1.189, 5.046, 15.026], [9.203, 5.603, 16.68], [3.336, 0.863, 15.166], [4.344, 4.548, 11.193], [2.765, 0.2, 9.826], [9.302, 6.057, 19.161], [7.041, 2.067, 15.918], [4.714, 8.124, 13.309], [0.27, 4.782, 16.51], [1.463, 10.08, 12.786], [4.656, 2.045, 14.891], [2.385, 7.361, 14.392], [4.389, 5.803, 18.472], [8.861, 2.809, 12.833], [7.633, 6.939, 14.026]]}, "structure_after_r2SCAN": {"cell_angstrom": [10.5, 10.5, 29.0], "elements": "Si O O O O O O Si O Si O O Si O Si Si O O O O O O O Si O Si Si Si O Si O O Si O Si O O O Si Si O O O O O O Si Si O O O O O O Si Si O O O O O Si Si O O O O Si O Si O Si Hf O O Hf O O Hf Hf Hf O O Hf O O Hf O O O O O O Hf Hf O O Hf O O O O O O O O Hf O O Hf O O Hf Hf O O Hf O O O O O O Hf O Hf O O O Hf O O O Hf Hf Hf Hf O O O O O Hf Hf O O Ra O Ra O O Ge O O O Ra Ra Ge Ge O O O Ge O", "tags": "11101010101011101001100101010110001111101001011000011100110100110100000121111222111222112121221211121112111222122122121122212111121221212121222211111111111111111111", "positions_angstrom": [[5.915, 5.509, 11.125], [1.441, 1.099, 11.705], [5.298, 7.538, 15.394], [4.388, 4.452, 5.902], [8.034, 2.999, 9.072], [7.135, 4.186, 5.835], [2.336, 3.454, 11.557], [8.097, 5.47, 6.211], [1.72, 5.931, 17.537], [2.338, 1.19, 5.647], [6.268, 1.316, 9.65], [5.652, 2.505, 7.28], [5.648, 8.107, 9.408], [5.81, 6.996, 10.546], [7.502, 5.57, 13.701], [0.326, 8.301, 8.272], [8.7, 0.498, 10.031], [5.387, 7.601, 7.88], [7.51, 8.94, 6.813], [4.502, 0.77, 11.686], [3.759, 4.619, 13.517], [2.685, 3.723, 7.614], [7.8, 0.941, 7.404], [1.09, 2.537, 11.094], [9.202, 10.196, 5.258], [3.816, 3.744, 14.843], [0.176, 9.542, 5.589], [7.768, 1.817, 10.208], [9.549, 5.746, 5.51], [3.186, 4.73, 12.013], [8.526, 9.037, 11.762], [5.148, 8.707, 5.618], [6.307, 1.23, 8.051], [0.181, 9.492, 7.203], [2.711, 9.105, 10.078], [10.665, 7.171, 13.226], [9.577, 8.524, 9.306], [4.261, 8.715, 9.941], [7.467, 4.518, 8.828], [5.132, 10.328, 5.874], [8.281, 2.867, 18.101], [1.743, 5.409, 5.674], [5.978, 4.854, 8.116], [7.614, 2.341, 11.705], [0.517, 6.892, 7.481], [3.69, 2.3, 9.283], [1.657, 6.666, 13.553], [0.481, 6.482, 5.907], [0.49, 7.967, 5.122], [2.345, 2.781, 5.189], [3.814, 0.568, 5.329], [6.965, 9.035, 9.576], [1.708, 8.346, 9.11], [10.19, 3.063, 11.607], [2.765, 4.144, 6.044], [6.256, 7.944, 6.549], [7.22, 4.967, 10.346], [2.247, 6.028, 12.125], [8.501, 5.274, 7.786], [4.253, 4.55, 16.169], [6.557, 0.323, 5.212], [7.849, 10.387, 6.142], [3.875, 1.115, 10.337], [2.297, 9.005, 11.636], [1.267, 0.123, 5.017], [1.084, 2.479, 9.452], [5.297, 0.058, 7.5], [2.272, 2.344, 8.36], [1.971, 1.234, 7.23], [5.749, 4.013, 6.726], [7.004, 6.656, 5.931], [8.472, 9.367, 10.198], [10.403, 2.931, 23.202], [2.504, 2.871, 18.042], [2.43, 4.752, 19.919], [1.075, 10.033, 19.398], [2.137, 10.475, 17.719], [4.005, 4.68, 23.628], [2.562, 8.178, 22.107], [5.153, 6.428, 23.195], [6.369, 6.268, 19.416], [10.371, 3.91, 16.707], [7.308, 8.097, 19.986], [10.401, 6.43, 23.21], [6.403, 6.429, 21.61], [6.445, 1.178, 23.576], [1.102, 2.867, 19.523], [6.715, 4.703, 17.861], [9.253, 8.181, 23.637], [2.547, 2.664, 15.103], [9.256, 1.187, 23.636], [7.668, 9.874, 17.705], [9.254, 4.679, 23.632], [5.152, 9.926, 23.2], [3.713, 1.07, 18.297], [1.152, 9.923, 21.625], [2.549, 1.145, 20.02], [6.725, 3.114, 19.43], [7.221, 7.042, 17.583], [1.196, 4.682, 23.575], [6.987, 4.865, 15.057], [4.849, 10.063, 18.886], [7.808, 4.841, 19.99], [3.68, 9.927, 21.813], [4.39, 11.088, 16.306], [8.921, 2.06, 14.231], [9.322, 8.499, 13.583], [8.932, 2.931, 21.813], [1.196, 1.18, 23.575], [7.818, 8.18, 22.103], [10.385, 9.2, 18.105], [4.005, 8.178, 23.627], [10.404, 9.93, 23.212], [0.94, 6.341, 19.468], [8.931, 9.932, 21.826], [3.677, 6.429, 21.811], [8.869, 8.257, 17.276], [1.159, 2.929, 21.619], [10.545, 1.279, 19.202], [7.347, 1.222, 20.007], [1.151, 6.433, 21.623], [3.684, 2.927, 21.818], [6.446, 4.685, 23.575], [8.915, 4.803, 17.984], [4.005, 1.176, 23.631], [3.857, 4.455, 18.437], [10.399, 4.434, 19.384], [5.104, 2.593, 18.298], [3.032, 10.486, 13.937], [7.819, 1.181, 22.108], [1.94, 8.123, 19.825], [8.93, 6.431, 21.822], [6.445, 8.175, 23.571], [5.93, 6.033, 16.356], [7.816, 4.682, 22.103], [6.711, 9.93, 19.416], [5.152, 2.928, 23.207], [8.672, 4.695, 13.01], [6.406, 2.935, 21.625], [5.173, 4.598, 19.916], [1.195, 8.181, 23.585], [6.406, 9.924, 21.618], [2.567, 4.678, 22.102], [2.568, 1.177, 22.104], [6.204, 5.596, 12.684], [0.301, 9.992, 13.642], [10.612, 1.143, 16.225], [9.065, 9.104, 15.455], [3.133, 8.231, 16.721], [1.487, 5.456, 14.702], [9.601, 6.338, 16.297], [3.671, 1.278, 14.897], [4.453, 4.828, 10.986], [2.785, 0.146, 9.628], [9.653, 6.741, 18.785], [6.916, 1.666, 16.1], [5.014, 8.47, 13.055], [0.601, 5.419, 16.209], [1.718, 10.236, 12.758], [4.888, 2.51, 14.395], [2.628, 7.786, 14.101], [4.668, 6.362, 18.112], [8.888, 2.972, 12.8], [7.855, 7.118, 13.835]]}, "run_times": ["melt and quench of 2 cells with the learned potential PET-MAD, 64 runs (164 atoms): 2,034 to 4,594 s each on 4 vCPUs (AMD EPYC, Intel Xeon).", "r²SCAN relaxation, 128 runs (164 atoms): 271 to 3,019 s each on 16 vCPUs (AMD EPYC, Intel Xeon).", "HSE06 single point, 4 runs (164 atoms): 438 to 837 s each on 16 vCPUs (AMD EPYC, Intel Xeon)."]}